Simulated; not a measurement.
{"formula": "ScBe13", "space_group": "Fm-3c", "property": "orbital make-up of the electronic states", "method": {"name": "r²SCAN, with Löwdin's projections of the states", "program": "our DFT code", "known_error": "In our tests on 61 crystals, our DFT code and VASP agreed within 0.05 eV on a centre and 1 point on a share nine times in ten, but another choice of orbitals often changes a share by 10 to 60% of itself, and typically moves a centre by 0.1 eV, or by 0.3 for an early metal's d and 0.7 for a metal's p."}, "notes": ["Our DFT code projects the states on free atoms' orbitals, made orthogonal by Löwdin's method, and our own script averages over energy, so counts and shares are approximate.", "A shell's centre is the mean energy of the middle 80% of its filled states, over all its element's atoms, and its marks are the means around their 10% and 90% points. Its count includes its share of the bonds, so a formally empty shell has one too.", "Energies are from the Fermi level, and states are counted down to −17 eV. A shell may have gaps between its marks, so its centre is a mean and needn't be a level. Weight in a distant band can pull a mark far out, and the centre too.", "Densities of states are of both spins, and are converged to about 5%, except beside narrow peaks and in dips. Those at the Fermi level are averaged over about 0.1 eV, so beside a steep edge they take in its tail.", "The d shell of Sc is wide enough to take in part of the neighbours' states, so its weight in the filled states and at the Fermi level can be too high."], "caution": "Some of these results are doubtful; see the notes after them.", "values": {"filled_shells": {"Sc 3d": {"electrons_per_atom": 1.7, "centre_eV": -2.0, "lower_mark_eV": -5.0, "upper_mark_eV": -0.2}}, "states_at_the_fermi_level_per_eV_per_atom": 0.2, "mean_states_per_eV_per_atom_in_ranges_from_the_fermi_level": {"−1.5 to 0 eV": 0.15, "−0.3 to 0 eV": 0.22, "0 to 0.3 eV": 0.22, "0 to 1.5 eV": 0.15}, "shares_at_the_fermi_level_percent": {"Sc 3d": 27, "the rest": 73}, "states_at_the_fermi_level_per_eV_per_atom_of_its_element": {"Sc 3d": 0.78}}, "structure": {"cell": {"a": 10.03}, "sites": [["Sc", "8a", 0.25, 0.25, 0.25], ["Be", "8b", 0, 0, 0], ["Be", "96i", 0, 0.115, 0.1775]], "relaxed_in": "r²SCAN", "starting_structure": "a calculated one from the Materials Project"}, "ground_state": {"method": "r²SCAN", "program": "our DFT code", "energy_above_hull_meV_per_atom": 0, "magnetic_order": "none"}, "notes_on_the_results": {"notes": ["Within 1.5 eV of the Fermi level the density of states, per eV and atom and averaged over about 0.1 eV, is highest (0.35) at the lower end of that range. Within 1.5 eV of the Fermi level it is lowest (0.060) at −0.60 eV.", "The rest of the states lies in shells that aren't named, such as most elements' outer s, or in no orbital, as between the atoms. At the Fermi level it is so large that the named shells are a poor description. Most metals' empty p shells aren't projected on, so their neighbours' counts and shares take in part of that weight."]}, "run_times": {"this_property": ["Our DFT code, r²SCAN single point with density of states (28 atoms, 6×6×6 k-mesh, 12×12×12 k-mesh for the density of states): 11 s on 16 vCPUs (AMD EPYC)."]}}